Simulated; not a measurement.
{"molecule": "SiHMeCl", "what": "The cross section and rate for the ionisation of chlorohydrido(methyl)silicon by electrons, with its polarisability, in the gas", "formula": "CH4ClSi", "ligands": {"Me": "methyl"}, "about": "Each species is calculated as one molecule in vacuum, in its lowest form found. Molecules are chosen to fill series, and some have never been made.", "series": ["The ions of MHMeCl, in the gas", "The ions of SiHClX, in the gas", "The ions of SiHₙMeCl, in the gas", "The ions of SiHMeₙCl, in the gas", "The ions of SiHMeClₙ, in the gas"], "method": {"structure": "The lowest form found of the neutral, a doublet, from starts that the learned potential OrbMol-v2 proposed. It was relaxed in ωB97X-D3(BJ), in PySCF.", "cross_section": "The binary-encounter-Bethe (BEB) model of Kim and Rudd (Phys. Rev. A 50, 3954), a formula with no fitted constant, on the binding and kinetic energies of Hartree–Fock orbitals from PySCF 2.15.1. Those are in def2-TZVP. The level with the largest share (95%) of the orbital that ωB97X-D3(BJ)'s ion lacks is moved to ωB97M-V's vertical ionisation energy, as is any that lies above that, and the others keep Hartree–Fock's energies, which are often too deep. The rates depend strongly on those levels, so they're rougher than the peak. It's the total over all the ions that a collision gives, but leaves out excitation followed by autoionisation. Orbitals of like energies are listed together. Atoms beyond Ne have that basis uncontracted, and SBKJC core potentials, after Huo and Kim (Chem. Phys. Lett. 319, 576). Ionisation from those cores is left out.", "on_G₀W₀'s_levels": "The same sum, on ωB97X-D3(BJ)'s orbitals in that basis, with their binding energies from PySCF's G₀W₀ (density-fitted, by analytic continuation), and with no level moved. Each estimates a band of the photoelectron spectrum, without spin–orbit coupling, though beyond about 20 eV a real band often breaks up into satellites. Levels that DFT puts deeper than 40 eV only keep DFT's energies, and are marked so. A level's make-up is Löwdin's, in the free atoms' orbitals. Each spin has levels of its own, which only roughly stand for the ion's multiplets.", "dipole_and_polarisability": "ωB97M-V without its VV10 term, in PySCF, with all electrons in x2c-TZVPPall and diffuse functions. The polarisability is the electronic part alone, from the dipole in small static fields."}, "checks_against_measurements": ["On 13 measured peak cross sections of main-group molecules (etchants, CO2 and halides of Si, Ga, Ge and Sn), BEB on Hartree–Fock's levels is off by a mean of 1.54 Å² (20.6%), and it misses the limits that were set beforehand (20% in values, 50% in their differences, and 85% of those with the right sign). Its mean signed error is -9.8%, and its largest is 3.71 Å². Its differences between related molecules are 38% off, and 10 of the 11 that are clearly not zero have the right sign. On those 13, BEB on G₀W₀'s levels is off by 22.7%, and misses the limits too. On 7 more (alcohols, oxides of nitrogen and C2H2), which are too few to judge, the two are off by 12.5% and 20.6%, or 16.1% and 19.5% with a rough value for SiMe4.", "The rates, and the cross sections away from the peak, aren't checked.", "On 240 measured photoelectron bands up to 20 eV, of 50 small closed-shell molecules with no metal (matched in order), G₀W₀ is off by a mean of 0.24 eV (1.6%) and at most 1.0 eV, which passes the limit of 3% that was set beforehand. On 58 measured first bands of closed shells, many with heavy atoms, G₀W₀ is off by a mean of 0.15 eV (1.3%) and at most 0.5 eV, which passes the limit of 3% that was set beforehand. Radicals' aren't checked.", "On 16 measured polarisabilities (of hydrides, halides, three metallocenes and OsO4), ωB97M-V is off by a mean of 0.31 Å³ (3.6%), which passes the limit of 6% that was set beforehand, as do its trends. It had no case like this one, so this counts as unchecked."], "vertical_ionisation_energy_eV": {"ωB97M-V": 8.16, "PBE0-D3(BJ)": 8.35, "r²SCAN-D4": 8.38, "B2GP-PLYP-D3(BJ)": 8.27, "CCSD(T)": 8.3}, "Hartree–Fock_orbitals_[binding_eV,kinetic_eV,electrons]": [[9.1, 17.5, 1, "moved to the ionisation energy"], [12.0, 24.4, 2], [12.6, 22.3, 1], [13.1, 22.0, 1], [13.7, 22.1, 3], [14.1, 21.8, 1], [15.7, 24.5, 3], [15.8, 23.6, 1], [17.8, 15.4, 1], [18.9, 14.5, 1], [26.1, 31.5, 2], [29.7, 14.0, 2], [305.4, 435.9, 2]], "BEB_cross_section_Å²": {"10 eV": 0.283, "12 eV": 0.572, "15 eV": 1.56, "20 eV": 3.89, "30 eV": 7.06, "50 eV": 9.41, "70 eV": 9.7, "100 eV": 9.21, "200 eV": 7.01, "500 eV": 3.97, "1000 eV": 2.37}, "its_peak": {"eV": 66, "Å²": 9.71}, "BEB_rate_coefficient_for_Maxwellian_electrons_m³_per_s": {"kT = 2 eV": {"value": 3.6e-16, "with_the_methods'_highest_and_lowest_ionisation_energies": [3.3e-16, 3.6e-16]}, "kT = 3 eV": {"value": 2.4e-15, "with_the_methods'_highest_and_lowest_ionisation_energies": [2.3e-15, 2.4e-15]}, "kT = 5 eV": {"value": 1.4e-14, "with_the_methods'_highest_and_lowest_ionisation_energies": [1.4e-14, 1.4e-14]}, "kT = 10 eV": {"value": 7.2e-14, "with_the_methods'_highest_and_lowest_ionisation_energies": [7.1e-14, 7.2e-14]}}, "on_G₀W₀'s_levels": {"G₀W₀_levels_[binding_eV,kinetic_eV,electrons,make-up]": [[8.6, 17.6, 1, "57% Si 3p"], [11.5, 24.8, 2, "60% Cl 3p"], [12.1, 22.4, 1, "90% Cl 3p"], [12.4, 22.2, 1, "84% Cl 3p"], [13.0, 22.4, 2, "38% Cl 3p, 30% C 2p"], [13.3, 22.3, 2, "50% Cl 3p, 22% H 1s"], [14.9, 24.6, 3, "56% C 2p, 34% H 1s"], [15.1, 23.7, 1, "50% C 2p, 31% H 1s"], [16.8, 15.5, 1, "32% Si 3s, 22% Cl 3p"], [17.3, 15.0, 1, "36% Si 3s, 20% H 1s"], [23.1, 32.0, 2, "50% C 2s, 35% H 1s"], [25.3, 14.0, 2, "81% Cl 3s"], [279.5, 435.5, 2, "99% C 1s", "DFT's"]], "BEB_cross_section_Å²": {"10 eV": 0.194, "12 eV": 0.512, "15 eV": 1.74, "20 eV": 4.38, "30 eV": 7.83, "50 eV": 10.3, "70 eV": 10.5, "100 eV": 9.92, "200 eV": 7.5, "500 eV": 4.23, "1000 eV": 2.52}, "its_peak": {"eV": 64, "Å²": 10.5}, "BEB_rate_coefficient_for_Maxwellian_electrons_m³_per_s": {"kT = 2 eV": 3.4e-16, "kT = 3 eV": 2.5e-15, "kT = 5 eV": 1.6e-14, "kT = 10 eV": 7.9e-14}, "agreement": "Its first level, at 8.57 eV, is 5% above ωB97M-V's vertical ionisation energy. Its peak is 8% above that on Hartree–Fock's levels, and its rate at kT = 3 eV is 3% above theirs."}, "in_ωB97M-V": {"dipole_moment_D": 1.83, "mean_polarisability_Å³": 8.66}, "atoms_in_ωB97X-D3(BJ)_Å": "Si 0.000 0.000 0.000; H 1.012 0.687 -0.849; C -0.079 0.739 1.715; H 0.900 0.655 2.197; H -0.814 0.218 2.330; H -0.352 1.795 1.659; Cl 0.578 -1.975 0.145", "run_times": ["ωB97X-D3(BJ) relaxations of a neutral species, with its vibrations, and its single points in four functionals and with spin–orbit coupling, and its ions at that structure, its Hartree–Fock orbitals and its dipole in small fields, in PySCF (7 atoms): 254 s on 4 vCPUs (AMD EPYC).", "ωB97X-D3(BJ) single points of a neutral and its cation, with the neutral's Hartree–Fock orbitals and G0W0 levels, in PySCF (7 atoms): 19 s on 4 vCPUs (AMD EPYC)."]}